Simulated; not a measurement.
{"formula": "BaNbO3", "space_group": "Pm-3m", "property": "core-level shift in X-ray photoemission", "of": {"line": "Nb 3d", "reference": "niobium, in space group 229"}, "method": {"name": "r²SCAN without spin–orbit coupling, with a core electron lifted to the Fermi level on one atom in a supercell of 40 atoms, and the valence electrons relaxed (ΔSCF). Our own script subtracts the reference crystal's result", "program": "VASP 6.6.1", "known_error": "In our tests on 43 lines of metals it missed the measured shifts by 0.3 eV on average, and Pd's and Pt's in intermetallics were about 0.6 too high."}, "notes": ["A positive shift is a higher binding energy than the reference's. The initial-state part is from the level's depth in the ground state, and the screening part is positive where the hole is screened less well than in the reference. Satellites, vibrations and surfaces are left out.", "The level's depth is from the crystal's own cell, and the screening part from two runs of the supercell with the same settings, with the hole and without. There the hole's atom is a species of its own, and the others may have softer PAW files.", "The reference was calculated at its measured structure."], "structure": {"cell": {"a": 4.1}, "sites": [["Ba", "1a", 0, 0, 0], ["Nb", "1b", 0.5, 0.5, 0.5], ["O", "3c", 0, 0.5, 0.5]], "relaxed_in": "r²SCAN", "starting_structure": "a calculated one from the Materials Project"}, "values": {"binding_energy_from_the_fermi_level_eV": 204.73, "binding_energy_shift_eV": 2.43, "initial_state_part_eV": 2.94, "screening_part_eV": -0.52, "counted_from": "the Fermi level", "reference_counted_from": "the Fermi level"}, "ground_state": {"method": "r²SCAN", "program": "our DFT code", "energy_above_hull_meV_per_atom": 0, "magnetic_order": "none"}, "run_times": {"this_property": ["VASP, r²SCAN ground state with its core levels, 2 runs: 19 s (1 atom, 23×23×23 k-mesh) and 35 s (5 atoms, 1,372 k-points) on 16 vCPUs (AMD EPYC).", "VASP, r²SCAN ΔSCF core-level binding energy from a ground state and a core-hole run, 2 runs: 5.8 min (40 atoms, 54 k-points) and 7.2 min (27 atoms, 4×4×4 k-mesh) on 16 vCPUs (AMD EPYC).", "Together these used 3.7 vCPU-hours.", "Its runs, timed or not, include those on its reference."]}}